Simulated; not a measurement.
{"formula": "SrRh2(SeO3)4", "space_group": "P2/m", "property": "electronic permittivity and Born charges", "method": {"name": "HSE06 perturbation theory, with the ions held, on the structure from r²SCAN", "program": "dft", "known_error": "In our tests of HSE06 on 19 crystals without moments, the electronic permittivity was typically 2% from the measured one, and at worst 35% too low."}, "notes": ["The indices and the reflectance, at normal incidence, hold well below the gap and above the vibrations, and the polarisability is by Clausius and Mossotti's relation. A single permittivity is a mean over directions, and the single index and the reflectance follow from the mean electronic permittivity. The principal indices are listed lowest first, and the birefringence is their spread.", "Tensors have x along a and y in the plane of a and b, and a Born tensor is that of the atom at its site's listed position, with a row for each direction of the field. An element's sites are numbered in the structure's order.", "The structure's stability wasn't tested in HSE06.", "The remaining notes are on the crystal's structure and ground state.", "In our tests on compounds of Rh, Ir, Pd, Pt or Au with oxygen or a halogen, the gap in r²SCAN was typically 30 to 50% narrower than HSE06's, which may itself be too wide."], "values": {"electronic_permittivity": 4.11, "refractive_index": 2.03, "principal_refractive_indices": [1.968, 1.995, 2.113], "birefringence": 0.145, "reflectance_below_the_gap": 0.115, "electronic_polarisability_Å3_per_formula_unit": 32.2, "electronic_permittivity_tensor": [[3.94, 0, -0.05], [0, 4.47, 0], [-0.05, 0, 3.92]], "born_charges_e": [{"site": "Sr", "mean": 2.72, "tensor": [[2.97, 0, 0.09], [0, 2.17, 0], [-0.04, 0, 3.01]]}, {"site": "Rh1", "mean": 2.78, "tensor": [[3.18, 0, -0.68], [0, 3.3, 0], [0.62, 0, 1.85]]}, {"site": "Rh2", "mean": 2.94, "tensor": [[1.91, 0, -0.66], [0, 3.83, 0], [0.45, 0, 3.1]]}, {"site": "Se1", "mean": 3.03, "tensor": [[1.5, 0, 1.32], [0, 3.66, 0], [0.02, 0, 3.94]]}, {"site": "Se2", "mean": 3.2, "tensor": [[3.99, 0, -0.07], [0, 4.25, 0], [-1.37, 0, 1.37]]}, {"site": "O1", "mean": -1.84, "tensor": [[-2.23, 0, -1.24], [0, -1.08, 0], [-1.65, 0, -2.21]]}, {"site": "O2", "mean": -1.86, "tensor": [[-2.33, 0, 1.7], [0, -1.17, 0], [1.34, 0, -2.07]]}, {"site": "O3", "mean": -1.74, "tensor": [[-1.45, -1.04, -0.16], [-1.17, -2.71, -0.31], [0.4, 0.42, -1.06]]}, {"site": "O4", "mean": -1.64, "tensor": [[-1.03, -0.6, -0.38], [-0.04, -2.45, -0.99], [0.17, -0.83, -1.45]]}]}, "structure": {"cell": {"a": 7.026, "b": 5.383, "c": 7.021, "beta": 91.63}, "sites": [["Sr", "1a", 0, 0, 0], ["Rh", "1c", 0, 0, 0.5], ["Rh", "1e", 0.5, 0.5, 0], ["Se", "2m", 0.4176, 0, 0.7746], ["Se", "2n", 0.213, 0.5, 0.3995], ["O", "2m", 0.2829, 0, 0.5702], ["O", "2n", 0.4144, 0.5, 0.2734], ["O", "4o", 0.0785, 0.2587, 0.3026], ["O", "4o", 0.314, 0.2335, 0.9071]], "relaxed_in": "r²SCAN", "starting_structure": "a guess, made by putting other elements into another crystal's structure, and relaxing or resizing it with learned potentials"}, "ground_state": {"method": "r²SCAN", "program": "dft", "energy_above_hull_meV_per_atom": 0, "magnetic_order": "none"}, "run_times": {"this_property": ["HSE06 single point (19 atoms, 16 k-points): 25 s on 16 vCPUs (Intel Xeon).", "HSE06 DFPT permittivity and Born charges with their ground state (19 atoms, 16 k-points, further k-points of its own for the field's response): 1.7 min on 16 vCPUs (Intel Xeon).", "Together these used 34 vCPU-minutes."]}}